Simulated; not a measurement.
{"formula": "Na2CeNiF8", "space_group": "P-1", "property": "relaxed structure and formation energy", "method": {"name": "r²SCAN+U (U = 1 eV on Ce and 2.4 eV on Ni)", "program": "dft", "known_error": "On oxides and halides of Ce and uranium in our tests, it missed measured formation enthalpies by 0.04 eV per atom on average."}, "notes": ["A learned potential took the relaxation's first steps, and DFT finished it. No distortion of lower symmetry was looked for, except any that an order of spins or orbitals brings, so the crystal may be unstable against one.", "The hull is built from a list of measured and predicted phases of these elements, in the same method. Most of those were relaxed by a learned potential and then loosely by DFT, which in a few left the potential's cell as it was.", "The energies of the metals with a U, and of O₂, F₂ and Cl₂, each have a shift that is fitted to measured formation enthalpies.", "In our tests on fluorides of Cr and Co, the method favoured the metal's higher valence by about 0.2 eV per metal atom, which bears on the energy above the hull.", "A label such as F1 counts that element's sites, in the structure's order.", "The formation energy is relative to bcc Na, Ce's fitted energy, Ni's fitted energy and F₂'s fitted energy.", "Our list of phases has no other structure of this formula, so none was compared.", "Its gap is called direct or indirect in the zone of the magnetic cell, which is twice as large as the crystal's primitive cell and folds its bands.", "In our tests on five chlorides and bromides, the gap in r²SCAN with a U was up to 1.5 eV too narrow. We have tested no fluoride, whose gap may be several eV too narrow.", "r²SCAN+U can choose the wrong magnetic order, or give one to a crystal that really has none."], "values": {"formation_energy_eV_per_atom": -3.188, "energy_above_hull_meV_per_atom": 90, "band_gap_eV": 1.63, "gap_is_direct": true, "least_direct_gap_eV": 1.63, "density_g_per_cm3": 4.22, "volume_Å3_per_atom": 13.01, "magnetic_order": "antiferromagnetic", "kind_of_order_is_decided_in_this_method": true, "net_moment_μB_per_formula_unit": 0.0, "dimensions_of_bonding": 3, "is_polar": false, "nearest_neighbours_Å": {"Ni–F": 1.96, "Ce–F": 2.16, "Na–F": 2.26}, "neighbours": {"Na": "7 F at 2.26 to 2.48 Å [1 more F at 3.05 Å]", "Ce": "8 F at 2.16 to 2.34 Å [CeF₈ cube]", "Ni": "6 F (2 at 1.96, 2 at 2.05 and 2 at 2.40 Å)", "F1": "1 Ce at 2.16 Å and 2 Na at 2.33 Å", "F2": "1 Ni at 1.96 Å, 1 Ce at 2.34 Å and 2 Na at 2.47 and 2.48 Å", "F3": "2 Ni at 2.05 and 2.40 Å and 2 Na at 2.26 and 2.29 Å", "F4": "2 Ce at 2.24 and 2.28 Å and 1 Na at 2.33 Å"}, "shortest_distances_of_other_pairs_Å": {"Na–Na": 3.42, "Na–Ni": 3.42, "Ce–Ce": 3.7, "Ni–Ni": 3.7, "Na–Ce": 3.89, "Ce–Ni": 3.97}, "lowest_mixture_of_other_formulas": [{"formula": "Na2CeF6", "space_group": "P321", "share_of_atoms": 0.75, "formation_energy_eV_per_atom": -3.602, "structure_is_from": "the Materials Project"}, {"formula": "NiF2", "space_group": "P4_2/mnm", "share_of_atoms": 0.25, "formation_energy_eV_per_atom": -2.309, "structure_is_from": "the Materials Project"}], "energy_above_that_mixture_meV_per_atom": 90}, "structure": {"cell": {"a": 3.703, "b": 5.32, "c": 7.941, "alpha": 86.75, "beta": 89.84, "gamma": 89}, "sites": [["Na", "2i", 0.4975, 0.4606, 0.2881], ["Ce", "1a", 0, 0, 0], ["Ni", "1b", 0, 0, 0.5], ["F", "2i", 0.0079, 0.3182, 0.8192], ["F", "2i", 0.0078, 0.155, 0.2704], ["F", "2i", 0.4489, 0.7787, 0.464], ["F", "2i", 0.5005, 0.7704, 0.9532]], "relaxed_in": "r²SCAN+U (U = 1 eV on Ce and 2.4 eV on Ni)", "before_relaxation": {"source": "a calculated one from the Alexandria database", "space_group": "P-1", "cell": {"a": 3.777, "b": 5.418, "c": 8.026, "alpha": 86.58, "beta": 89.79, "gamma": 88.58}, "sites": [["Na", "2i", 0.496, 0.4633, 0.2858], ["Ce", "1a", 0, 0, 0], ["Ni", "1b", 0, 0, 0.5], ["F", "2i", 0.0108, 0.3161, 0.8214], ["F", "2i", 0.0116, 0.1523, 0.2688], ["F", "2i", 0.4299, 0.7759, 0.4669], ["F", "2i", 0.4996, 0.7762, 0.9537]]}}, "notes_on_the_results": {"notes": ["Through its 7 F, Na shares edges with 3 Na, 2 Ce and 2 Ni, and corners with 2 Ce and 2 Ni. Through its 8 F, Ce shares edges with 4 Na and 2 Ce, and corners with 4 Na and 2 Ni. Through its 6 F, Ni shares edges with 4 Na and 2 Ni, and corners with 4 Na and 2 Ce.", "Occupations of the f and d shells' natural orbitals, out of 1 for each spin, with U = 1 eV on Ce and 2.4 eV on Ni: Ce, 0.12, 0.07, 0.05 × 2, 0.03 × 3 in both spins; Ni, majority 1.00 × 3, 0.99 × 2 and minority 1.00 × 3, 0.12, 0.06."]}, "run_times": {"relaxation_and_ground_state": ["The learned potential PET-OMat, first guess at the structure, which DFT may not use (12 atoms): 7 s on 4 vCPUs (AMD EPYC).", "r²SCAN+U single point, 14 runs: from 12 s (12 atoms, 36 k-points, spin-polarised, light settings) to 3.1 min (12 atoms, 60 k-points, spin-polarised) on 4 vCPUs, summing to 8.8 min.", "r²SCAN+U single point, 9 runs (spin-polarised): from 8 s (24 atoms, 24 k-points, light settings) to 91 s (12 atoms, 240 k-points) on 16 vCPUs, summing to 5.0 min.", "r²SCAN+U search for the lowest filling of the orbitals (12 atoms, 18 k-points, spin-polarised, light settings): 23 s on 4 vCPUs (Intel Xeon).", "r²SCAN+U relaxation (12 atoms, 60 k-points, spin-polarised, 8 steps): 45 s on 16 vCPUs (AMD EPYC).", "r²SCAN+U single point with band energies, 2 runs (24 atoms, 128 k-points, spin-polarised): 62 s (bands at 100 k-points) and 74 s (bands at 14 k-points) on 16 vCPUs.", "Together these used 2.8 vCPU-hours."]}}